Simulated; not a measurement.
{"material": "amorphous Hf₇₂Ta₂₈ oxide", "family": "amorphous high-κ oxides", "design": {"base": "Hf", "second": "Ta", "second_percent": 28, "third": null, "third_percent": 0, "fourth": null, "fourth_percent": 0, "nitrogen": 0}, "nominal_atomic_percent": {"Hf": 22.93, "O": 68.15, "Ta": 8.92}, "method": "One cell of this glass, which learned potentials quenched from the melt and DFT then relaxed. One cell's values scatter about the glass's. Springs kept the hot anions from pairing. So fast a quench leaves more disorder than a real glass has, and the composition may really crystallise or unmix. VASP then calculated the cells in r²SCAN+rVV10 at one k-point, without spin. A cell counts as relaxed if no force is over 0.15 eV/Å. A learned potential proposes how the ions follow a strain or a field, and directions in which it slides are pinned. That can leave one cell's modulus a fifth too high. The moduli are Voigt's averages, an upper bound. Neighbours are counted within 1.32 times the cation's usual distance to its three nearest anions, and their means are over the cations. The mean bond length averages each kind of bond's median. The formation energy is from the elements' crystals and molecules, whose runs had their own cutoff and k-meshes, with no correction. The electrons' responses are plain r²SCAN's. The spectrum is of independent electrons on a finer mesh, with the empty bands raised by HSE06's shift. Tauc's line is fitted where α is 30,000 to 200,000 per cm, and no gap is given where it ends well below the cells' lowest transitions. The index is at 633 nm, from ε∞ in a finite field, with that spectrum's dispersion.", "check_against_measurements": {"summary": "Against measurements on dense films and bulk glasses of oxides and oxynitrides, this method's mean error, and its root-mean-square error in a change, were: density 1% low and 5% (45 cases); Young's modulus 18% low and 21% (29 cases); index 1% high and 3% (34 cases); dielectric constant κ 3% low and 37% (76 cases); Tauc gap 13% low and 23% (31 cases, and 1 with no value). Over amorphous materials of all sorts, they were 1% high and 2% for 50 bond lengths, and 1% high and 13% for 53 coordination numbers. No formation energy or thermal conductivity was compared.", "properties": {"density": {"bar": "met", "least_change_taken_as_resolved": "12%"}, "Young's modulus": {"bar": "missed, with an error in a change of 21% (23% among films), against a bar of 11% and 64% for predicting no change", "least_change_taken_as_resolved": "26%"}, "refractive index": {"bar": "missed, with an error in a change of 4.1% among films, against a bar of 3.5% and 19% for predicting no change", "least_change_taken_as_resolved": "7%"}, "dielectric constant κ": {"bar": "missed, with an error in a change of 37% (45% among films), against a bar of 15% and 90% for predicting no change", "least_change_taken_as_resolved": "57%"}, "Tauc gap": {"bar": "missed, with an error in a change of 23%, against a bar of 9% and 39% for predicting no change", "least_change_taken_as_resolved": "26%"}, "mean bond length": {"bar": "missed, with an error in a change of 2.7% among films, against a bar of 2% and 22% for predicting no change", "least_change_taken_as_resolved": "4%"}, "mean coordination number": {"bar": "missed, with an error in a change of 13% (15% among films), against a bar of 10% and 69% for predicting no change", "least_change_taken_as_resolved": "17%"}}}, "atoms_in_the_cell": {"Hf": 23, "O": 71, "Ta": 10}, "density_g_per_cm3": 8.516, "youngs_modulus_gpa": 128.351, "mean_coordination": 6.121, "mean_bond_length_angstrom": 2.065, "formation_energy_ev_per_atom": -3.473, "static_dielectric_constant": 17.378, "refractive_index": 2.061, "tauc_gap_ev": 4.954, "bulk_modulus_gpa": 108.377, "shear_modulus_gpa": 49.266, "electronic_dielectric_constant": 4.11, "hse06_gap_between_levels_at_gamma_ev": 4.821, "failures": [], "structure_from_the_learned_potential": {"cubic_cell_side_angstrom": 11.143, "positions_angstrom": {"Hf": [[9.358, 5.939, 6.013], [4.805, 7.307, 3.664], [10.513, 3.978, 8.693], [8.144, 9.341, 8.861], [9.477, 1.544, 7.238], [7.098, 8.777, 5.207], [5.208, 2.99, 9.401], [2.059, 9.273, 10.245], [7.356, 0.338, 0.192], [8.105, 8.341, 2.054], [8.015, 3.453, 5.116], [1.739, 3.224, 0.674], [10.917, 5.924, 0.939], [10.498, 11.035, 0.521], [8.205, 3.493, 10.817], [5.418, 5.46, 6.513], [6.433, 0.431, 6.968], [3.435, 10.147, 4.664], [1.937, 8.479, 2.182], [7.567, 5.303, 2.523], [3.42, 5.996, 0.436], [6.374, 6.062, 9.985], [4.545, 8.335, 7.52]], "O": [[1.569, 5.206, 0.081], [5.34, 9.238, 4.166], [4.66, 3.595, 7.2], [5.336, 2.77, 1.979], [0.712, 9.637, 0.783], [4.568, 4.802, 10.355], [9.912, 8.672, 8.193], [3.285, 6.674, 6.898], [8.723, 10.201, 1.44], [3.413, 9.658, 0.802], [9.738, 5.86, 8.043], [5.558, 7.412, 5.796], [6.625, 2.156, 10.757], [0.577, 7.103, 2.294], [5.233, 0.124, 0.358], [2.235, 0.891, 5.224], [0.149, 4.037, 1.805], [8.341, 11.113, 7.734], [6.543, 3.968, 3.851], [8.512, 7.662, 6.022], [7.364, 10.92, 5.026], [7.32, 5.046, 6.281], [3.206, 2.433, 10.075], [9.672, 3.632, 6.53], [1.491, 10.223, 3.548], [2.867, 1.378, 7.64], [1.393, 8.249, 8.649], [4.878, 1.02, 5.797], [7.23, 5.144, 0.464], [9.104, 2.571, 9.048], [3.55, 7.184, 2.078], [3.987, 9.21, 9.363], [6.879, 4.21, 9.23], [8.748, 2.001, 3.77], [6.319, 8.822, 1.348], [4.388, 5.483, 4.633], [8.973, 5.043, 4.192], [1.017, 5.477, 8.365], [9.124, 10.606, 10.214], [0.26, 6.3, 5.817], [3.721, 2.959, 4.295], [2.163, 7.595, 0.081], [0.284, 1.688, 0.965], [8.594, 9.294, 3.745], [6.872, 0.511, 2.259], [9.876, 4.659, 10.496], [2.137, 3.868, 6.246], [6.591, 10.026, 10.052], [0.334, 2.377, 3.725], [4.961, 7.308, 10.87], [3.18, 4.372, 1.823], [0.797, 3.103, 9.965], [4.241, 0.222, 3.322], [5.487, 5.692, 2.277], [9.033, 6.627, 1.726], [1.147, 0.052, 9.878], [8.752, 3.77, 1.791], [7.606, 2.027, 6.45], [7.04, 7.257, 3.494], [3.589, 9.687, 6.565], [2.965, 8.292, 4.074], [2.804, 1.674, 1.461], [0.25, 2.083, 7.837], [7.643, 7.585, 9.699], [8.987, 1.609, 0.702], [10.283, 0.343, 2.77], [5.604, 1.275, 8.48], [10.614, 7.315, 10.598], [6.418, 9.42, 7.254], [5.481, 6.522, 8.193], [10.451, 0.469, 5.673]], "Ta": [[5.083, 9.235, 11.103], [10.16, 2.508, 2.252], [0.583, 0.622, 4.336], [8.29, 0.105, 3.38], [3.556, 2.306, 6.09], [1.774, 5.612, 6.665], [1.71, 1.648, 9.057], [10.916, 7.282, 8.815], [4.503, 1.114, 1.798], [4.603, 4.143, 3.107]]}}, "structure_relaxed_by_dft": {"cubic_cell_side_angstrom": 11.12, "positions_angstrom": {"Hf": [[9.317, 5.929, 6.016], [4.79, 7.308, 3.673], [10.498, 3.967, 8.682], [8.135, 9.309, 8.811], [9.431, 1.547, 7.231], [7.093, 8.769, 5.191], [5.197, 2.977, 9.387], [2.051, 9.256, 10.239], [7.36, 0.324, 0.162], [8.1, 8.33, 2.047], [8.001, 3.447, 5.104], [1.755, 3.223, 0.67], [10.92, 5.927, 0.921], [10.498, 11.025, 0.497], [8.184, 3.488, 10.799], [5.394, 5.443, 6.495], [6.404, 0.42, 6.944], [3.441, 10.161, 4.681], [1.938, 8.484, 2.202], [7.549, 5.308, 2.514], [3.431, 5.996, 0.45], [6.362, 6.045, 9.955], [4.532, 8.303, 7.508]], "O": [[1.577, 5.203, 0.079], [5.331, 9.24, 4.189], [4.651, 3.567, 7.179], [5.35, 2.788, 1.95], [0.709, 9.613, 0.817], [4.552, 4.774, 10.338], [9.925, 8.671, 8.154], [3.299, 6.635, 6.873], [8.704, 10.186, 1.426], [3.398, 9.667, 0.807], [9.718, 5.835, 8.034], [5.556, 7.393, 5.783], [6.614, 2.146, 10.727], [0.596, 7.088, 2.301], [5.23, 0.121, 0.312], [2.215, 0.908, 5.222], [0.146, 4.045, 1.796], [8.309, 11.086, 7.714], [6.522, 3.97, 3.855], [8.481, 7.659, 6.06], [7.344, 10.912, 5.009], [7.304, 5.04, 6.27], [3.188, 2.388, 10.079], [9.638, 3.621, 6.518], [1.489, 10.205, 3.557], [2.838, 1.352, 7.64], [1.431, 8.222, 8.627], [4.812, 0.92, 5.774], [7.206, 5.145, 0.466], [9.076, 2.566, 9.043], [3.555, 7.203, 2.076], [3.976, 9.178, 9.354], [6.865, 4.191, 9.203], [8.723, 2.007, 3.744], [6.304, 8.805, 1.354], [4.362, 5.477, 4.626], [8.958, 5.037, 4.186], [1.027, 5.461, 8.327], [9.103, 10.578, 10.174], [0.244, 6.298, 5.828], [3.748, 2.932, 4.296], [2.164, 7.586, 0.092], [0.304, 1.698, 0.953], [8.585, 9.282, 3.739], [6.848, 0.522, 2.229], [9.866, 4.646, 10.488], [2.117, 3.814, 6.23], [6.589, 9.978, 10.017], [0.318, 2.38, 3.724], [4.966, 7.284, 10.846], [3.168, 4.379, 1.829], [0.821, 3.124, 9.925], [4.244, 0.222, 3.295], [5.473, 5.697, 2.277], [9.028, 6.614, 1.722], [1.071, 0.03, 9.885], [8.707, 3.757, 1.79], [7.562, 2.023, 6.43], [7.033, 7.257, 3.49], [3.545, 9.643, 6.573], [2.971, 8.293, 4.089], [2.822, 1.69, 1.481], [0.224, 2.062, 7.831], [7.647, 7.548, 9.642], [8.988, 1.603, 0.691], [10.266, 0.348, 2.75], [5.571, 1.257, 8.458], [10.611, 7.318, 10.556], [6.398, 9.396, 7.241], [5.457, 6.494, 8.176], [10.381, 0.468, 5.653]], "Ta": [[5.068, 9.222, 11.073], [10.141, 2.517, 2.241], [0.558, 0.617, 4.33], [8.272, 0.112, 3.36], [3.536, 2.275, 6.084], [1.778, 5.582, 6.618], [1.682, 1.62, 9.054], [10.92, 7.265, 8.768], [4.531, 1.113, 1.775], [4.599, 4.134, 3.105]]}}, "run_times": ["melt and quench on the learned potential PET-MAD-S 1.6 (with VASP's single points, to correct its pressure), 3 runs (97 atoms): 5,925 to 6,952 s each on 4 vCPUs (AMD EPYC).", "r²SCAN+rVV10 relaxation in VASP, 6 runs (97 to 104 atoms): 381 to 1,076 s each on 16 vCPUs (AMD EPYC).", "r²SCAN response to a field in VASP, 4 runs (97 to 104 atoms): 1,697 to 2,866 s each on 16 vCPUs (AMD EPYC, Intel Xeon).", "r²SCAN+rVV10 force constants in VASP, 4 runs (97 to 104 atoms): 617 to 959 s each on 16 vCPUs (AMD EPYC).", "r²SCAN+rVV10 elastic constants in VASP, 5 runs (97 to 104 atoms): 757 to 1,112 s each on 16 vCPUs (AMD EPYC, Intel Xeon).", "HSE06 levels in VASP, 4 runs (97 to 104 atoms): 147 to 296 s each on 16 vCPUs (AMD EPYC, Intel Xeon).", "r²SCAN optical spectrum in VASP, 4 runs (97 to 104 atoms): 564 to 1,309 s each on 16 vCPUs (AMD EPYC, Intel Xeon).", "melt and quench on the learned potential PET-MAD-S 1.6, 3 runs (104 atoms): 3,998 to 4,305 s each on 4 vCPUs (Intel Xeon).", "r²SCAN+rVV10 elastic constants in VASP, with no result: 969 s on 16 vCPUs (Intel Xeon)."]}